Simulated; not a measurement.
{"formula": "Ti5Ag", "space_group": "Cmmm", "property": "electric field gradients and quadrupole couplings", "method": {"name": "r²SCAN", "program": "dft", "known_error": "In our tests on 74 crystals, none a known magnet or with a U, 83 quadrupole couplings lay typically 10% from the measured ones, but small ones can be far off, and in four salts with nearly degenerate d orbitals Fe's Mössbauer splittings were mostly 1.6 to 3 times too large."}, "notes": ["The gradients are for atoms at rest. Vzz is the tensor's principal value of largest size. A coupling is the size of eQVzz/h, for the isotope's tabulated quadrupole moment Q (Stone, IAEA, INDC(NDS)-0833, 2021). A site's number counts its element's sites in the structure's order.", "The gradients are those of the magnetic state, whose order, uneven filling of the orbitals or slight distortion can give a site a gradient or an asymmetry that the structure's symmetry forbids. Where it makes a site's atoms differ, the largest is given. An NQR line leaves out the hyperfine field of that order, which would split it.", "The remaining notes are on the crystal's structure and ground state.", "r²SCAN can give a metal moments that are too large, or that the real one lacks, and can choose the wrong order."], "caution": "Some of these results are doubtful; see the notes after them.", "values": {"sites": {"Ti1": {"Vzz_1e21_V_per_m2": -1.86, "asymmetry": 0.18, "Vzz_axis": "along b", "isotope": "49Ti", "quadrupole_coupling_size_MHz": 11.1, "highest_NQR_line_MHz": 2.37}, "Ti2": {"Vzz_1e21_V_per_m2": 0.93, "asymmetry": 0.77, "Vzz_axis": "along b", "isotope": "49Ti", "quadrupole_coupling_size_MHz": 5.56, "highest_NQR_line_MHz": 1.12}, "Ti3": {"Vzz_1e21_V_per_m2": -0.27, "asymmetry": 0.71, "Vzz_axis": "along a", "isotope": "49Ti", "quadrupole_coupling_size_MHz": 1.6, "highest_NQR_line_MHz": 0.324}, "Ag": {"Vzz_1e21_V_per_m2": 2.57, "asymmetry": 0.23}}}, "structure": {"cell": {"a": 4.165, "b": 11.936, "c": 4.188}, "sites": [["Ti", "2a", 0, 0, 0], ["Ti", "4i", 0, 0.3263, 0], ["Ti", "4j", 0, 0.1693, 0.5], ["Ag", "2c", 0.5, 0, 0.5]], "relaxed_in": "r²SCAN", "starting_structure": "a calculated one from the Alexandria database"}, "ground_state": {"method": "r²SCAN", "program": "dft", "energy_above_hull_meV_per_atom": 64, "magnetic_order": "antiferromagnetic"}, "notes_on_the_results": {"notes": ["At Ag, a coarser mesh of k-points may change the gradient by up to a quarter, or by 0.04 × 10²¹ V/m² where it is small."]}, "run_times": {"this_property": ["r²SCAN single point with electric field gradients, 2 runs (12 atoms, spin-polarised): 27 s (432 k-points) and 57 s (1,080 k-points) on 16 vCPUs (AMD EPYC)."]}}